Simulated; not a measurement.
{"formula": "C5H4N4O", "space_group": "C2/c", "property": "spin–orbit splittings at the band edges", "method": {"name": "r²SCAN with spin–orbit coupling", "program": "dft", "known_error": "In our tests on 11 semiconductors with no atom heavier than tellurium, r²SCAN's split-off energies were typically 5% under the measured ones (in Carrier and Wei, arXiv:cond-mat/0403409), while its gaps are usually too narrow, and its spin splittings have had only one test against measurement (Sakano et al., arXiv:1205.3005)."}, "notes": ["The bands, and so the gap, were made self-consistent with spin–orbit coupling, with no atom moved.", "The crystal has an inversion, which with time reversal keeps every level twofold, so no band's spins are split.", "Coordinates of k are in the reciprocal axes of the conventional cell.", "The remaining notes are on the crystal's structure and ground state.", "In a crystal of molecules, the gap in r²SCAN+rVV10 was typically 35 to 45% narrower than by G₀W₀ in our tests."], "structure": {"cell": {"a": 21.619, "b": 3.861, "c": 14.089, "beta": 114.12}, "sites": [["C", "8f", 0.104, 0.2247, 0.3297], ["C", "8f", 0.1122, 0.355, 0.1803], ["C", "8f", 0.1633, 0.4045, 0.3911], ["C", "8f", 0.173, 0.464, 0.7346], ["C", "8f", 0.1999, 0.4329, 0.8418], ["H", "8f", 0.0129, 0.0015, 0.6615], ["H", "8f", 0.0916, 0.3357, 0.0964], ["H", "8f", 0.1976, 0.3452, 0.6895], ["H", "8f", 0.2461, 0.2898, 0.8852], ["O", "8f", 0.0321, 0.1348, 0.8837], ["N", "8f", 0.0769, 0.1977, 0.2264], ["N", "8f", 0.0827, 0.0912, 0.4], ["N", "8f", 0.1245, 0.1808, 0.4968], ["N", "8f", 0.1735, 0.371, 0.4931]], "relaxed_in": "r²SCAN+rVV10", "starting_structure": "a measured one from the Crystallography Open Database"}, "values": {"r²SCAN_gap_without_the_coupling_eV": 3.01, "r²SCAN_gap_with_the_coupling_eV": 3.01, "valence_top_at": "near k = (0.48, 0.5, −0.01)", "conduction_bottom_at": "Γ", "valence_spin_splitting_meV": 0, "valence_spin_splitting_coefficient_α_eV_Å": 0, "conduction_spin_splitting_meV": 0, "conduction_spin_splitting_coefficient_α_eV_Å": 0}, "ground_state": {"method": "r²SCAN+rVV10", "program": "dft", "energy_above_hull_meV_per_atom": 406, "magnetic_order": "none"}, "notes_on_the_results": {"notes": ["Without the coupling, neither edge is a threefold level that lies clear of the other bands, so no split-off energy is given.", "The remaining notes are on the crystal's structure and ground state.", "Another structure of this formula, a measured one (COD 2214388) in space group P2_1/c, made of separate C₅H₄ON₄ molecules whose atoms are bonded differently, lies 272 meV per atom below the crystal."]}, "run_times": {"this_property": ["r²SCAN single point, 2 runs (56 atoms): 9 s (24 k-points) and 16 s (90 k-points) on 16 vCPUs (Intel Xeon).", "r²SCAN single point with band energies, 3 runs (56 atoms, 24 k-points): from 14 s (bands at 17 k-points) to 24 s (bands at 55 k-points) on 16 vCPUs (Intel Xeon), summing to 57 s.", "r²SCAN+SOC single point with band energies (56 atoms, 24 k-points, with a search for the band edges over many further k-points): 22 s on 16 vCPUs (Intel Xeon).", "Together these used 28 vCPU-minutes."]}}